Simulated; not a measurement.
{"formula": "Cd2ZnTe2Se", "space_group": "Cmc2_1", "property": "point defect", "of": {"defect": "interstitial H"}, "method": {"name": "r²SCAN+rVV10 supercell at one k-point, searched from several starting structures in PBEsol, corrected for its size, and set against HSE06's band edges", "program": "VASP 6.6.1, with our DFT code for the band edges and the permittivity, and pydefect 0.10.1 for the correction", "known_error": "Hydrogen's levels were 0.07 eV from measured ones on average in eight semiconductors; formation energies were 0.5 eV off for Schottky and Frenkel pairs, nearly all in halides, and a like calculation of neutral oxygen vacancies was 0.8 eV off."}, "notes": ["Charges from +1 to −1 were calculated, in a supercell of 48 atoms whose images lie 10.4 Å apart. There, at one mean-value k-point, away from Γ, VASP relaxed eleven defect structures with PBEsol, and then, with r²SCAN+rVV10, the best at each charge that the defect held. A relaxation stops, often at its first step in the second functional, once it is predicted to gain under 4 meV more in the first or 8 meV in the second, and that gain is counted. One that runs out of steps may have up to 50 meV left. The size correction (after Kumagai and Oba) uses a static permittivity of 10.0 to 10.5 by axis.", "H₂ is taken as no richer than at 1000 K and 1 bar, and all else is at 0 K.", "Only its likeliest places were calculated, so a lower one may have been missed. Only the nearest neighbours are listed, so longer bonds may be left out.", "The remaining notes are on the crystal's structure and ground state.", "The gap in r²SCAN+rVV10 is typically 20 to 30% too narrow, by our tests.", "With spin–orbit coupling a gap in r²SCAN+rVV10 is usually too narrow, so it needn't be nearer the real one than the gap without."], "structure": {"cell": {"a": 13.283, "b": 7.594, "c": 7.158}, "sites": [["Cd", "8b", 0.1564, 0.1779, 0], ["Zn", "4a", 0, 0.3558, 0.4768], ["Te", "8b", 0.1562, 0.1794, 0.6063], ["Se", "4a", 0, 0.3562, 0.1321]], "relaxed_in": "r²SCAN+rVV10", "starting_structure": "a calculated one from the Alexandria database"}, "values": {"host_band_gap_eV": 1.75, "stable_charges": [1, -1], "transition_levels": [{"charges": "+1/-1", "above_valence_band_eV": 1.03, "below_conduction_band_eV": 0.72}], "formation_energy_with_fermi_level_at_valence_band_top_eV": {"+1": 1.09, "-1": 3.14}, "formation_energy_with_fermi_level_in_mid_gap_eV": 1.96, "growth_for_these_energies": {"favours_the_defect": "most", "chemical_potentials_from_elements_at_0_K_eV": {"H": -0.71}, "in_equilibrium_with": ["H₂ gas at 1000 K and 1 bar"]}}, "ground_state": {"method": "r²SCAN+rVV10", "program": "our DFT code", "energy_above_hull_meV_per_atom": 30, "magnetic_order": "none"}, "notes_on_the_results": {"notes": ["Aligned by the mean electrostatic potential, HSE06's valence-band top lies 0.24 eV below r²SCAN+rVV10's, and its conduction-band bottom 0.20 eV above r²SCAN+rVV10's, whose gap is 1.31 eV with the supercell's settings. These values leave out spin–orbit coupling, which narrows the ground state's gap by 0.20 eV. Unless it is said below, a deep level stays put while those edges move, so its depth changes by that edge's shift.", "The level (+1/−1) takes more than one electron at once (negative U), and there the charge 0 lies 0.46 eV higher with its electron self-trapped (and its self-interaction taken out).", "At a charge of +1, it has 1 Se at 1.48 Å, and one Zn atom has moved 0.8 Å away from it. At a charge of −1, it has 1 Zn at 1.58 Å, and one Zn atom has moved 1.1 Å towards it.", "The following capture's numbers are only for information, and aren't settled, since one of its two states is never stable. At a charge of 0 the defect can capture a hole from the valence-band top, which frees 1.48 eV. The atoms then move, by 5.0 amu^½ Å in mass-weighted distance, and give 0.87 eV to phonons, so the emission peaks at 0.61 eV. Of that relaxation, 0.06 eV is the correction for the cell's size, mostly for the ions' polarisation beyond it. The motion and its forces are only those within the cell. By the forces that set off that motion, the phonons' mean energy is 127 meV, and so the Huang–Rhys factor is 6.9. That makes the band 0.78 eV wide at half its height in the cold, and 0.79 eV at 300 K. The two states' parabolas cross 0.11 eV up, which is the classical barrier to capture without light. Any error in HSE06's gap passes into these energies. This capture is at the level (+1/0), 1.48 eV above the valence-band top and 0.26 eV below the conduction-band bottom. That isn't among the levels above, since the state at a charge of 0 misses being stable by 0.46 eV where it comes nearest. In that state the electron traps itself. 36% of its orbital is on one Se, with 20% on one Zn and 12% on one H nearby. The Se's bond to H, of 1.48 Å, lengthens by 0.31 Å, its bond to Zn, of 2.52 Å, shortens by 0.08 Å, and its 2 bonds to Cd, of 2.73 Å, shorten by 0.08 Å. The Se moves 0.24 Å relative to those neighbours.", "With the Fermi level at the valence-band top, the formation energy is 2.57 eV at a charge of 0. By these runs that charge is never stable."]}, "run_times": {"this_property": ["Our DFT code, r²SCAN single point, 2 runs (12 atoms): 11 s (36 k-points) and 20 s (120 k-points) on 4 vCPUs (AMD EPYC 9R45).", "Our DFT code, r²SCAN single point with band energies, 3 runs (12 atoms): from 31 s (64 k-points, bands at 4 k-points) to 43 s (36 k-points, bands at 51 k-points) on 4 vCPUs (Intel Xeon), summing to 1.9 min.", "Our DFT code, HSE06 single point (12 atoms, 48 k-points): 3.2 min on 16 vCPUs (AMD EPYC).", "Our DFT code, r²SCAN DFPT Γ-point phonons, permittivity and Born charges with their ground state (12 atoms, 72 k-points, 6×6×6 k-mesh for the density and further k-points of its own for the field's response): 3.8 min on 16 vCPUs (Intel Xeon).", "pydefect, finite-size charge corrections, 15 runs: 2 to 5 s each on 4 vCPUs, summing to 35 s.", "Its runs, timed or not, include those on the perfect crystal, and any on an element, but not those behind its hull of competing phases."]}}